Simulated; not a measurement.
{"material": "HfO2 with Sn on 18.8% of the cation sites, stress-free", "series": ["HfO2 with 6 X on cation sites, in a cell of 32 formula units, stress-free: the element X changes", "Fluorite oxides with 6 Sn on cation sites, in a cell of 32 formula units, stress-free: the host changes", "HfO2 with n Sn on cation sites, in a cell of 32 formula units, stress-free: the number n changes"], "method": "Plane-wave PAW DFT in our DFT code, with static nuclei, in a neutral periodic cell of 32 formula units, Hf26Sn6O64. Structures were searched with the learned potential PET-MAD, which also proposed the steps, and relaxed on r²SCAN+rVV10's forces at the k-point (¼, ¼, ¼). Values in r²SCAN, PBEsol and LDA are each relaxed again in that functional, on its own lattice, and HSE06's are single points on the r²SCAN+rVV10 structures. Energies, gaps and charges are taken on four k-points that include Γ, after a search for lower electronic states, which also tries spin in the main method, and in the others if the gap is narrow. A gap is between the last filled and the first empty level there, a defect's included. The smooth cutoff is centred at 570 eV, or 510 eV in HSE06. The cell's edges are free and its angles held. The polar phase's long axis is a, its polar and spacer layers alternate along b, and its polar axis is c. Space groups are those of the pure oxides. The starting state was tested for a plateau by relaxing its atoms further, towards 0.001 eV/Å, and then its cell if they moved, and any fall of over 0.5 meV per formula unit was kept. The reversed states and any minimum on a route weren't tested so. The cations are in one fixed quasi-random arrangement. Coordinations are Hoppe's effective ones, with their weighted bond lengths. The dopants' and vacancies' sites aren't searched again in the reversed state, so it can differ in energy. Uniform reversal is a climbing elastic band on which the rows of anions along c are held in step, as is the ions' net shift along a and b. The atoms are otherwise free. A barrier is its top over the starting state. That top wasn't tested for a second unstable direction, so a lower way may lie beside it. The polarisation is half the charge that a reversal moves along c, by Berry phases. Those phases, and the images' and the reversed state's energies, are at (¼, ¼, ¼). The steepest slope is the field along c at which the band's own path would run downhill throughout. Nothing is relaxed in a field, so it only estimates the intrinsic coercive field. Real films switch by nuclei and moving walls, at lower fields. The free path holds no atoms, and its barrier depends on the cell's size. It was searched with PET-MAD, on which its way between the saddles rests. The other methods have only the saddle that is highest in the main one.", "known_errors": ["The checks against measurements give mean differences, for r²SCAN+rVV10 unless another method is named. Our marks were set beforehand. A value's is in brackets, and changes between compositions or stresses have to be within 50% of their size, with 80% going the right way.", "The polarisation by the tetragonal route, against spontaneous ones inferred from Y-doped HfO2 films: 12% off on 3 values (mark 20%). This met our marks.", "That polarisation, against √3 times the remanent one of (111) HfO2 films with Ce, Y or Zr: 2.1 times as large on 5 values (mark 20%); the changes are 46% off; 2 of 2 go the right way. This missed our marks. A remanent value counts only the part of a film that is polar and switches.", "The steepest slope of a uniform reversal's energy against its polarisation, on the route where it's least, against the coercive fields along c of (111) HfO2 films with Ce, Y or Zr: 7.7 times as large on 5 values (mark 50%). This missed our marks. Films switch by nuclei and moving walls.", "Barriers have no measured values. Other dopants weren't checked, nor the effects of vacancies or strain.", "VASP's r²SCAN+rVV10 differs by 4% on 22 barriers (of 74 meV per formula unit on average).", "In undoped crystals, on 24 barriers (of 106 meV per formula unit on average), the differences from the RPA are 5% for r²SCAN+rVV10, 7% for r²SCAN, 5% for PBEsol, 9% for LDA and 12% for HSE06.", "The free path is searched twice, the second time harder, and the lower sound one is kept. ", "Our DFT code warns that the Berry phases' mesh is coarse, but 2×2×4 k-points changed 15 polarisations by 0.3% at most.", "Another quasi-random arrangement of the dopants changed 48 uniform barriers by 11% on average, and 37 meV per formula unit at most."], "doubts": ["Some of these results are doubtful; see the notes after them."], "starting_state": {"r²SCAN+rVV10": {"a_b_c_A": [5.252, 5.009, 5.053], "volume_per_cation_site_A3": 33.24, "by_element": {"Sn": {"coordination": 6.4, "bond_A": 2.108, "bader_charge_e": 2.6}, "Hf": {"coordination": 6.7, "bond_A": 2.13, "bader_charge_e": 2.73}, "O": {"coordination": 3.4, "bond_A": 2.125, "bader_charge_e": -1.35}}, "mean_anion_shifts_from_fluorite_A": {"tetragonal_along_a": 0.365, "polar_along_c": 0.262, "antipolar_along_c": 0.287}}, "gap_eV": {"r²SCAN+rVV10": 4.07, "HSE06": 5.14}}, "uniform_reversal": {"by the tetragonal structure": {"motion": "The threefold oxygens go back through their fluorite sites, and the same layers end polar.", "barrier_meV_per_formula_unit": {"r²SCAN+rVV10": 70.3, "r²SCAN": 66.3, "PBEsol": 63.3, "LDA": 65.5, "HSE06": 59.4}, "polarisation_uC_per_cm2": {"r²SCAN+rVV10": 48.4, "r²SCAN": 42.6, "PBEsol": 48.4, "LDA": 52.3}, "steepest_slope_as_a_field_there_and_back_MV_per_cm": {"r²SCAN+rVV10": [19.7, 17.2], "r²SCAN": [19.4, 17.6], "PBEsol": [17.5, 15.4], "LDA": [18.1, 16.6]}, "reversed_state's_energy_meV_per_formula_unit": {"r²SCAN+rVV10": 1.0, "r²SCAN": 1.3, "PBEsol": 1.2, "LDA": 1.1}, "r²SCAN+rVV10": {"tetragonal_minimum": "a distorted one, in which only 62% of the Hf and Zr that could have eight bonds keep them", "anions'_mean_travel_against_the_cations_A": 0.526, "effective_charge_of_an_anion_over_that_travel_e": -1.91, "images": {"charge_switched_uC_per_cm2": [0.0, 8.8, 16.0, 23.1, 32.1, 42.1, 52.5, 59.0, 62.7, 72.8, 81.6, 89.2, 96.8], "energy_meV_per_formula_unit": [0.0, 10.0, 35.8, 61.3, 70.4, 63.4, 56.5, 61.5, 65.8, 59.1, 36.1, 10.7, 1.0], "largest_force_left_eV_per_A": 0.06}}, "top": {"r²SCAN+rVV10": {"a_b_c_A": [5.249, 5.049, 5.061], "volume_per_cation_site_A3": 33.54, "by_element": {"Sn": {"coordination": 5.6, "bond_A": 2.067, "bader_charge_e": 2.59}, "Hf": {"coordination": 6.2, "bond_A": 2.119, "bader_charge_e": 2.74}, "O": {"coordination": 3.1, "bond_A": 2.11, "bader_charge_e": -1.35}}, "mean_anion_shifts_from_fluorite_A": {"tetragonal_along_a": 0.33, "polar_along_c": 0.081, "antipolar_along_c": 0.089}}, "gap_eV": {"r²SCAN+rVV10": 4.34, "HSE06": 5.41}}}, "with the layers changing roles": {"motion": "The spacer layers turn polar as the polar ones turn into spacers. Halfway is the Pbcn structure, or the tetragonal one where the antipolar shift vanishes.", "barrier_meV_per_formula_unit": {"r²SCAN+rVV10": 27.9, "PBEsol": 30.2, "LDA": 64.7}, "HSE06_along_the_band": {"about": "The r²SCAN+rVV10 top is image 3, where the start is 0. HSE06 was run on each inner image whose r²SCAN+rVV10 energy over the start is positive and exceeds 80% of HSE06's at that top, and its highest counts as its top. Its own path wasn't relaxed.", "energy_by_image_meV_per_formula_unit": {"1": -4.5, "2": -3.3, "3": -10.0, "4": -28.8, "5": -54.4, "7": -59.9, "8": -35.5, "9": -15.2, "10": -9.8, "11": -11.8}}, "polarisation_uC_per_cm2": {"r²SCAN+rVV10": 46.5, "r²SCAN": 40.8, "PBEsol": 47.1, "LDA": 51.9}, "steepest_slope_as_a_field_there_and_back_MV_per_cm": {"r²SCAN+rVV10": [13.1, 14.4], "r²SCAN": [18.2, 19.8], "PBEsol": [12.3, 13.9], "LDA": [12.0, 12.3]}, "reversed_state's_energy_meV_per_formula_unit": {"r²SCAN+rVV10": -2.5, "r²SCAN": -5.0, "PBEsol": -1.9, "LDA": -1.2}, "antipolar_shift_near_halfway_A": {"r²SCAN+rVV10": 0.39, "r²SCAN": 0.4, "PBEsol": 0.39, "LDA": 0.39}, "r²SCAN+rVV10": {"anions'_mean_travel_against_the_cations_A": 0.508, "effective_charge_of_an_anion_over_that_travel_e": -1.9, "images": {"charge_switched_uC_per_cm2": [0.0, 9.0, 19.3, 29.3, 37.0, 43.1, 47.0, 51.9, 57.5, 65.2, 73.7, 83.5, 93.1], "energy_meV_per_formula_unit": [0.0, 6.6, 20.7, 27.9, 21.0, 5.7, -4.0, 2.4, 17.3, 25.3, 18.8, 4.6, -2.5], "largest_force_left_eV_per_A": 0.04}}, "top": {"r²SCAN+rVV10": {"a_b_c_A": [5.472, 4.984, 5.111], "volume_per_cation_site_A3": 34.85, "by_element": {"Sn": {"coordination": 5.9, "bond_A": 2.066, "bader_charge_e": 2.61}, "Hf": {"coordination": 5.9, "bond_A": 2.091, "bader_charge_e": 2.74}, "O": {"coordination": 2.9, "bond_A": 2.087, "bader_charge_e": -1.36}}, "mean_anion_shifts_from_fluorite_A": {"tetragonal_along_a": 0.47, "polar_along_c": 0.112, "antipolar_along_c": 0.312}}, "gap_eV": {"r²SCAN+rVV10": 4.51, "HSE06": 5.6}}}, "across the cation planes": {"motion": "The threefold oxygens go on through a plane of cations, by the Pbcm structure. That moves charge the opposite way to the other two routes.", "barrier_meV_per_formula_unit": {"r²SCAN+rVV10": 163.5, "r²SCAN": 180.5, "PBEsol": 164.2, "LDA": 158.2, "HSE06": 195.2}, "polarisation_uC_per_cm2": {"r²SCAN+rVV10": 73.4, "r²SCAN": 78.0, "PBEsol": 73.2, "LDA": 71.6}, "steepest_slope_as_a_field_there_and_back_MV_per_cm": {"r²SCAN+rVV10": [16.4, 16.4], "r²SCAN": [17.3, 17.0], "PBEsol": [16.6, 16.6], "LDA": [17.1, 17.3]}, "reversed_state's_energy_meV_per_formula_unit": {"r²SCAN+rVV10": 1.0, "r²SCAN": 1.3, "PBEsol": 1.2, "LDA": 1.0}, "r²SCAN+rVV10": {"anions'_mean_travel_against_the_cations_A": 0.737, "effective_charge_of_an_anion_over_that_travel_e": -2.07, "images": {"charge_switched_uC_per_cm2": [0.0, 8.2, 17.9, 32.6, 51.7, 73.4, 94.9, 113.7, 128.4, 138.5, 146.8], "energy_meV_per_formula_unit": [0.0, 8.3, 35.3, 84.9, 138.9, 163.5, 139.8, 88.0, 38.5, 9.8, 1.0], "largest_force_left_eV_per_A": 0.04}}, "top": {"r²SCAN+rVV10": {"a_b_c_A": [5.248, 4.972, 4.957], "volume_per_cation_site_A3": 32.34, "by_element": {"Sn": {"coordination": 5.9, "bond_A": 2.08, "bader_charge_e": 2.59}, "Hf": {"coordination": 6.3, "bond_A": 2.122, "bader_charge_e": 2.72}, "O": {"coordination": 3.1, "bond_A": 2.1, "bader_charge_e": -1.35}}, "mean_anion_shifts_from_fluorite_A": {"tetragonal_along_a": 0.368, "polar_along_c": 0.618, "antipolar_along_c": 0.618}}, "gap_eV": {"r²SCAN+rVV10": 3.92, "HSE06": 4.91}}}}, "easiest_uniform_route": {"r²SCAN+rVV10": "with the layers changing roles", "PBEsol": "with the layers changing roles", "LDA": "with the layers changing roles or by the tetragonal structure (within 2 meV)"}, "lowest_free_path_found": {"search": "PET-MAD relaxed 14 paths, towards 3 reversed states. The one that was kept, by its r²SCAN+rVV10 top, began as the route with the layers changing roles, taken as a moving front. It has 2 high summits in PET-MAD, of which r²SCAN+rVV10 refined 1.", "barrier_meV_per_formula_unit": {"r²SCAN+rVV10": 26.5, "r²SCAN": 7.3, "PBEsol": 28.9, "LDA": 63.4}, "note": "Its rows of oxygen are in step at its top, as at a saddle of uniform reversal, though a single atom can lead the motion there.", "PET-MAD": {"deepest_well_on_the_way_under_both_polar_states_meV_per_formula_unit": 39}, "r²SCAN+rVV10": {"barrier_eV_per_cell": 0.85, "rows_of_oxygen_at_the_top": {"under a fifth of the way": 0, "on their way": 16, "over four fifths of the way": 0}}, "top": {"r²SCAN+rVV10": {"a_b_c_A": [5.478, 4.981, 5.114], "volume_per_cation_site_A3": 34.89, "by_element": {"Sn": {"coordination": 5.9, "bond_A": 2.064, "bader_charge_e": 2.61}, "Hf": {"coordination": 5.9, "bond_A": 2.091, "bader_charge_e": 2.74}, "O": {"coordination": 2.9, "bond_A": 2.087, "bader_charge_e": -1.36}}, "mean_anion_shifts_from_fluorite_A": {"tetragonal_along_a": 0.475, "polar_along_c": 0.108, "antipolar_along_c": 0.315}}, "gap_eV": {"r²SCAN+rVV10": 4.53, "HSE06": 5.63}}}, "changes": {"from": "HfO2, stress-free", "the barrier to uniform reversal by the tetragonal structure, in meV per formula unit": {"r²SCAN+rVV10": -15.3, "r²SCAN": -18.3, "PBEsol": -16.5, "LDA": -13.4, "HSE06": -20.8, "methods_agree_on_the_sign": "yes"}, "the barrier to uniform reversal with the layers changing roles, in meV per formula unit": {"methods_agree_on_the_sign": "yes"}, "the barrier to uniform reversal across the cation planes, in meV per formula unit": {"r²SCAN+rVV10": -4.2, "r²SCAN": -1.5, "PBEsol": -6.3, "LDA": -8.0, "HSE06": -4.9, "methods_agree_on_the_sign": "too close to tell"}, "the barrier on the lowest free path found, in meV per formula unit": {"r²SCAN+rVV10": -34.4, "r²SCAN": -58.1, "PBEsol": -31.1, "LDA": 3.7, "methods_agree_on_the_sign": "no", "note": "The two paths lead to different reversed states, by different routes, which the methods can rank differently. The two paths differ in kind, as only one has its rows in step at its top."}, "the polarisation that reverses by the tetragonal structure, in μC/cm²": {"r²SCAN+rVV10": -5.5, "r²SCAN": -9.6, "PBEsol": -6.0, "LDA": -4.6, "methods_agree_on_the_sign": "yes"}, "the polarisation that reverses across the cation planes, in μC/cm²": {"r²SCAN+rVV10": 5.2, "r²SCAN": 8.7, "PBEsol": 5.5, "LDA": 4.2, "methods_agree_on_the_sign": "yes"}}, "r²SCAN+rVV10_structure_at_the_top_with_the_layers_changing_roles": {"cell_A": [[10.944, 0.0, 0.0], [0.0, 9.967, 0.0], [0.0, 0.0, 10.222]], "fractional_positions": {"Sn": "0.0332 0.0006 0.0145; 0.2168 0.5026 0.2651; 0.4732 0.2555 0.2677; 0.5313 0.5003 0.5190; 0.4729 0.7477 0.7592; 0.7184 0.4990 0.2655", "Hf": "0.0187 0.0075 0.5048; 0.9798 0.2469 0.2594; 0.9748 0.2421 0.7585; 0.0264 0.5079 0.0036; 0.0164 0.5015 0.5134; 0.9748 0.7458 0.2600; 0.9802 0.7507 0.7584; 0.2320 0.0043 0.2613; 0.2268 0.0063 0.7565; 0.2773 0.2533 0.0124; 0.2681 0.2447 0.5114; 0.2287 0.5047 0.7557; 0.2768 0.7442 0.0067; 0.2682 0.7450 0.5066; 0.5249 0.0030 0.0140; 0.5192 0.0057 0.5064; 0.4745 0.2416 0.7588; 0.5267 0.5071 0.0029; 0.4748 0.7459 0.2606; 0.7288 0.0030 0.2575; 0.7244 0.0039 0.7612; 0.7755 0.2511 0.0119; 0.7715 0.2381 0.5084; 0.7351 0.5048 0.7589; 0.7762 0.7462 0.0080; 0.7707 0.7484 0.5100", "O": "0.1636 0.1267 0.1161; 0.1004 0.1343 0.3688; 0.1465 0.1357 0.6209; 0.0846 0.1210 0.8650; 0.0740 0.3958 0.1724; 0.1748 0.3968 0.4303; 0.0697 0.3990 0.6789; 0.1806 0.3984 0.9228; 0.1664 0.6241 0.1151; 0.0881 0.6267 0.3685; 0.1535 0.6289 0.6161; 0.1011 0.6356 0.8670; 0.0742 0.8966 0.1813; 0.1756 0.8991 0.4252; 0.0721 0.8989 0.6696; 0.1798 0.8964 0.9241; 0.4156 0.1330 0.1178; 0.3495 0.1232 0.3689; 0.3958 0.1117 0.6203; 0.3350 0.1275 0.8674; 0.3237 0.3612 0.1824; 0.4272 0.3567 0.4362; 0.3197 0.3501 0.6760; 0.4310 0.3530 0.9267; 0.4194 0.6321 0.1080; 0.3327 0.6287 0.3557; 0.4077 0.6202 0.6117; 0.3510 0.6172 0.8648; 0.3254 0.8596 0.1692; 0.4220 0.8554 0.4250; 0.3179 0.8473 0.6774; 0.4283 0.8578 0.9223; 0.6674 0.1207 0.1105; 0.5971 0.1349 0.3649; 0.6475 0.1301 0.6189; 0.5850 0.1233 0.8659; 0.5751 0.3922 0.1726; 0.6768 0.3927 0.4305; 0.5717 0.3966 0.6852; 0.6815 0.4005 0.9239; 0.6672 0.6209 0.1159; 0.5869 0.6241 0.3682; 0.6617 0.6218 0.6138; 0.5995 0.6372 0.8640; 0.5744 0.8946 0.1787; 0.6744 0.8986 0.4254; 0.5710 0.8919 0.6703; 0.6792 0.8978 0.9271; 0.9142 0.1238 0.1122; 0.8513 0.1129 0.3687; 0.8989 0.1143 0.6190; 0.8312 0.1342 0.8604; 0.8247 0.3550 0.1830; 0.9274 0.3473 0.4288; 0.8224 0.3524 0.6706; 0.9305 0.3550 0.9254; 0.9185 0.6305 0.1096; 0.8384 0.6188 0.3634; 0.9048 0.6228 0.6187; 0.8518 0.6214 0.8678; 0.8230 0.8529 0.1755; 0.9253 0.8506 0.4282; 0.8201 0.8515 0.6776; 0.9286 0.8612 0.9236"}}, "notes_on_the_results": {"doubts": ["On the route with the layers changing roles none of HSE06's inner points lies above the start, so it's given no barrier.", "In PET-MAD the free path passes through a structure 39 meV per formula unit below both polar states. The barrier that is given counts from the start, and the climb out of that structure is larger.", "The structure found as the free path's top lies no higher than an end of its path in HSE06 (-12.6 meV per formula unit), so it's no top there, and isn't given as a barrier.", "The free path's top lies at 0.22 eV a cell in PET-MAD and 0.85 in r²SCAN+rVV10, where an atom has moved 0.16 Å from the path. So the search is a poor guide here, and it wasn't tested that this saddle still joins the two states."]}, "run_times": ["tighter r²SCAN+rVV10 relaxations of the phases in our DFT code, 15 runs (96 atoms): 84 to 241 s each on 8 vCPUs (Intel Xeon).", "one route's r²SCAN+rVV10 relaxations and elastic bands in our DFT code, with starts and steps from PET-MAD, 4 runs (96 atoms): 853 to 1,598 s each on 8 vCPUs (AMD EPYC).", "a search for paths with PET-MAD, and its r²SCAN+rVV10 saddles in our DFT code, 2 runs (96 atoms): 790 to 1,305 s each on 16 vCPUs (AMD EPYC).", "r²SCAN+rVV10 single points in our DFT code, with a search for lower electronic states and Bader charges (96 atoms): 1,378 s on 16 vCPUs (AMD EPYC).", "the phases, bands and saddle relaxed again in r²SCAN, in our DFT code, with steps from PET-MAD (96 atoms): 2,483 s on 8 vCPUs (AMD EPYC).", "tighter r²SCAN relaxations of the phases in our DFT code (96 atoms): 407 s on 8 vCPUs (AMD EPYC).", "r²SCAN single points in our DFT code, with a search for lower electronic states (96 atoms): 1,089 s on 16 vCPUs (AMD EPYC).", "the phases, bands and saddle relaxed again in PBEsol, in our DFT code, with steps from PET-MAD (96 atoms): 2,001 s on 8 vCPUs (AMD EPYC).", "tighter PBEsol relaxations of the phases in our DFT code (96 atoms): 209 s on 8 vCPUs (AMD EPYC).", "PBEsol single points in our DFT code, with a search for lower electronic states (96 atoms): 150 s on 16 vCPUs (AMD EPYC).", "the phases, bands and saddle relaxed again in LDA, in our DFT code, with steps from PET-MAD (96 atoms): 2,103 s on 8 vCPUs (AMD EPYC).", "tighter LDA relaxations of the phases in our DFT code (96 atoms): 188 s on 8 vCPUs (AMD EPYC).", "LDA single points in our DFT code, with a search for lower electronic states (96 atoms): 132 s on 16 vCPUs (AMD EPYC).", "HSE06 single points in our DFT code, with a search for lower electronic states (96 atoms): 86 s on one H200.", "r²SCAN+rVV10 single points in our DFT code, with a search for lower electronic states and Berry phases (96 atoms): 1,396 s on 16 vCPUs (AMD EPYC).", "r²SCAN single points in our DFT code, with a search for lower electronic states and Berry phases (96 atoms): 1,266 s on 16 vCPUs (AMD EPYC).", "PBEsol single points in our DFT code, with a search for lower electronic states and Berry phases (96 atoms): 385 s on 16 vCPUs (AMD EPYC).", "LDA single points in our DFT code, with a search for lower electronic states and Berry phases (96 atoms): 361 s on 16 vCPUs (AMD EPYC).", "r²SCAN+rVV10 single points in our DFT code, with a search for lower electronic states, 2 runs (96 atoms): 184 to 229 s each on 16 vCPUs (AMD EPYC).", "HSE06 single points in our DFT code, with a search for lower electronic states (96 atoms): 96 s on one H100."]}